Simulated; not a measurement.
{"formula": "SrCo2(AsO4)2", "space_group": "P-1", "property": "effective masses", "method": {"name": "r²SCAN+U without spin–orbit coupling or phonons, as the bare bands' conductivity masses, averaged over each edge's carriers at 300 K", "program": "The DFT code and BoltzTraP2 26.3.1"}, "notes": ["A carrier's mass is the harmonic mean over directions.", "The distance to the next band is the least at one k-point, among the states within 0.1 eV of the edge.", "The moments are held in their order, which a real crystal may have lost at 300 K. Another order, even of nearly the same energy, can halve or double a heavy mass.", "Values are capped at 50 mₑ. A heavier mass is only rough, and the interpolation's noise can make it far too light.", "These masses can depend strongly on the U, and with the same U two codes differed by a quarter in one of our tests. Real carriers in such a crystal may hop as small polarons, which are left out.", "The remaining notes are on the crystal's structure and ground state.", "In our tests on oxides, the gap in r²SCAN with a U missed measured ones by 0.5 eV on average, and was about as often too wide as too narrow.", "r²SCAN+U can choose the wrong magnetic order, or give one to a crystal that really has none."], "caution": "Some of these results are doubtful; see the notes after them.", "values": {"electron_mass_mₑ": 0.5, "electron_masses_by_direction_mₑ": {"at 7° from the normal to the bc plane": 0.46, "at 7° from b": 0.47, "at 18° from c": 0.58}, "electron_density_of_states_mass_mₑ": 0.47, "effective_density_of_conduction_states_at_300_K_per_cm3": 8.2e+18, "distance_to_the_next_conduction_band_of_its_spin_eV": 0.17, "hole_mass_mₑ": "over 50", "hole_masses_by_direction_mₑ": {"along b": 44, "at 21° from a": "over 50", "at 19° from the normal to the ab plane": "over 50"}, "hole_density_of_states_mass_mₑ": 18, "effective_density_of_valence_states_at_300_K_per_cm3": 1.9e+21, "distance_to_the_next_valence_band_of_its_spin_eV": 0.01}, "structure": {"cell": {"a": 5.676, "b": 7.008, "c": 9.482, "alpha": 106.72, "beta": 106.86, "gamma": 98.77}, "sites": [["Sr", "2i", 0.1946, 0.2433, 0.4495], ["Co", "2i", 0.0835, 0.8011, 0.9427], ["Co", "2i", 0.3322, 0.2411, 0.8515], ["As", "2i", 0.1585, 0.6815, 0.2605], ["As", "2i", 0.4566, 0.7766, 0.7972], ["O", "2i", 0.0397, 0.319, 0.9148], ["O", "2i", 0.0526, 0.8416, 0.3841], ["O", "2i", 0.1009, 0.4418, 0.2642], ["O", "2i", 0.2487, 0.9309, 0.8078], ["O", "2i", 0.2383, 0.0757, 0.1341], ["O", "2i", 0.3802, 0.6282, 0.6108], ["O", "2i", 0.4134, 0.657, 0.9252], ["O", "2i", 0.4721, 0.7703, 0.2956]], "relaxed_in": "r²SCAN+U (U = 2.3 eV on Co)", "starting_structure": "a calculated one from the Materials Project"}, "ground_state": {"method": "r²SCAN+U", "program": "dft", "energy_above_hull_meV_per_atom": 0, "magnetic_order": "antiferromagnetic"}, "notes_on_the_results": {"notes": ["Holes: 43.5 mₑ along b, 220 at 21° from a and 360 at 19° from the normal to the ab plane, with a harmonic mean of 99. Their density-of-states mass, with all bands and valleys, is 17.8 mₑ. At the edge's own wavevector, the next band of its spin lies 0.04 eV lower. Among the states within 0.1 eV of the edge, that vertical distance falls to about 0.01 eV.", "The magnetic cell is twice as large as the crystal's primitive cell. That folds the bands, so the next band can be the same one, brought from another wavevector."], "on_the_method": {"known_error": "We have no test on magnets or on bands as narrow as its holes', whose masses depend strongly on the functional and the U, and whose real carriers often hop as small polarons."}}, "run_times": {"this_property": ["r²SCAN+U single point with band energies, 7 runs (52 atoms, 72 k-points, spin-polarised): from 2.3 min (bands at 50 k-points) to 4.5 min (bands at 160 k-points) on 16 vCPUs (AMD EPYC), summing to 25 min.", "BoltzTraP2, band interpolation and Boltzmann transport (52 atoms, 26 bands, 295 irreducible k-points): 9 s on 4 vCPUs (Intel Xeon).", "Together these used 6.6 vCPU-hours."]}}